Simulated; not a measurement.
{"formula": "Nb6Fe7", "space_group": "R-3m", "property": "vacancy", "of": {"defect": "Fe vacancy", "site": ["Fe", "3a", 0, 0, 0], "charge": 0}, "method": {"name": "r²SCAN supercell, relaxed in a fixed cell", "program": "dft", "known_error": "In 25 pure metals the vacancy's energy was 0.3 eV from the measured one on average and up to 1.1 eV off; no alloy or metallic compound was checked, and of magnetic compounds only two oxides, whose O vacancies were 0.3 and 0.9 eV too high."}, "notes": ["It is in an antiferromagnetic supercell of 104 atoms that repeats every 9.8 Å.", "In the compound the chemical potential of Fe is at most its element's, and wherever it is lower, the vacancy costs less by as much.", "An element's sites are numbered in the order in which the structure lists them.", "The remaining notes are on the crystal's structure and ground state.", "r²SCAN can give a metal moments that are too large, or that the real one lacks, and can choose the wrong order."], "structure": {"cell": {"a": 4.924, "c": 26.894}, "sites": [["Nb", "6c", 0, 0, 0.1683], ["Nb", "6c", 0, 0, 0.3491], ["Nb", "6c", 0, 0, 0.4528], ["Fe", "3a", 0, 0, 0], ["Fe", "18h", 0.1673, 0.8327, 0.9252]], "relaxed_in": "r²SCAN", "starting_structure": "a calculated one from the Materials Project"}, "values": {"formation_energy_with_its_atom_put_in_its_element_eV": 2.36, "the_same_with_no_atom_moved_eV": 2.64, "element_as": "ferromagnetic bcc Fe (space group Im-3m)", "change_of_net_moment_muB": 3.7}, "ground_state": {"method": "r²SCAN", "program": "dft", "energy_above_hull_meV_per_atom": 0, "magnetic_order": "antiferromagnetic"}, "notes_on_the_results": {"notes": ["Of the sites that DFT relaxed, the cheapest is Fe1.", "Relaxing moves the nearest atoms: 6 Fe by 0.11 Å inwards; 6 Nb by 0.05 Å outwards.", "A learned potential (PET-OMat) gave DFT its first guesses, and found no other low minimum by pushing the atoms around this vacancy. Also relaxed: Fe2, 0.44 eV higher (its largest move is Fe's 0.16 Å). That comparison is only on the relaxation's coarser k-points."]}, "run_times": {"this_property": ["The learned potential PET-OMat, relaxations of a supercell with a vacancy (103 atoms, 2 defect positions): 46 s on 16 vCPUs (Intel Xeon).", "r²SCAN relaxation in a fixed cell, 3 runs (16 k-points, spin-polarised): from 93 s (104 atoms, 4 steps) to 5.5 min (103 atoms, 5 steps) on 16 vCPUs, summing to 9.1 min.", "r²SCAN single point, 5 runs (spin-polarised): from 13 s (26 atoms, 64 k-points) to 4.1 min (103 atoms, 108 k-points) on 16 vCPUs (AMD EPYC), summing to 9.6 min.", "Together these used 5.2 vCPU-hours.", "Its runs, timed or not, include those on the perfect crystal, but not any shared ones behind its element's energy."]}}